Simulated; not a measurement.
{"formula": "CoRu7", "space_group": "P-6m2", "property": "surface energy and work function", "of": {"face": "(1 0 -1 1)", "terminations": ["2 Ru, with 2 Ru at 1.03 Å and CoRu at 1.56 Å beneath it as cut", "2 Ru, with CoRu at 1.06 Å beneath it as cut"]}, "method": {"name": "r²SCAN on a slab", "program": "dft", "known_error": "In our r²SCAN tests on four faces of Fe and Ni, work functions were 0.25 to 1.0 eV too low, and Fe's mean surface energy matched measurement; other magnets' are untested."}, "notes": ["Those differ slightly, which adds to the error of any difference between the runs, and can by itself fail a check.", "The slab was started in the crystal's magnetic order, and no other was tried at the face.", "The surface stress is rough: in our test on one face of a metal, it went from 0.8 to 1.9 N/m with the mesh and the thickness.", "The moments are sizes, for each element's outermost atoms, however deep those lie. Each is within a sphere whose radius is about 0.4 of its atom's shortest bond, so a change in that bond at the face changes the value by that alone.", "The cut breaks 44.5 Ru–Ru (2.61 to 2.68 Å) and 14.8 Co–Ru (2.59 to 2.68 Å) bonds per nm², for the two new faces together.", "The slab's two sides differ, so its energy and stress are their means, and any pair of numbers is in the order of the terminations.", "The slab is bare and stoichiometric. A learned potential (PET-OMat) chose its cut and starting positions, from which r²SCAN relaxed it, with its middle held. A reconstruction may have been missed, and no other thickness was tried.", "The remaining notes are on the crystal's structure and ground state.", "r²SCAN puts the magnetic metals Cr, Fe and Co too low in energy beside many of their compounds, so one that has been made can seem unstable, most of all where that element is among its competing phases.", "r²SCAN can give a metal moments that are too large, or that the real one lacks, and can choose the wrong order."], "caution": "The crystal's structure or ground state is in some doubt; see the notes after the results.", "values": {"mean_surface_energy_J_per_m2": 3.2, "work_function_eV": [4.56, 4.57], "mean_tensile_surface_stress_averaged_over_directions_N_per_m": 3.6, "outer_atoms_move_out_from_slab_middle_A": [{"Ru": -0.14}, {"Ru": -0.14}], "moment_within_spheres_of_topmost_atoms_μB": [{"Co": 1.8}, {"Co": 1.85}], "their_moment_within_spheres_in_the_crystal_μB": [{"Co": 1.44}, {"Co": 1.44}]}, "structure": {"cell": {"a": 5.368, "c": 4.224}, "sites": [["Co", "1a", 0, 0, 0], ["Ru", "1d", "1/3", "2/3", 0.5], ["Ru", "3j", 0.5001, 0.4999, 0], ["Ru", "3k", 0.838, 0.162, 0.5]], "relaxed_in": "r²SCAN", "starting_structure": "an ordered model of a disordered alloy, made by putting other elements into a structure from the Materials Project or the Crystallography Open Database and relaxing it with the learned potential PET-OMat", "slab": {"atoms": 64, "thickness_A": 12.5, "surface_cell": {"a": 6.83, "b": 10.21, "gamma": 75.2}}}, "ground_state": {"method": "r²SCAN", "program": "dft", "energy_above_hull_meV_per_atom": 77, "magnetic_order": "antiferromagnetic"}, "notes_on_the_results": {"notes": ["Another cut of this face gives 3.13 J/m², as the mean of its two sides.", "The remaining notes are on the crystal's structure and ground state.", "A non-collinear magnetic order, of which none was calculated, is likely to be lower."]}, "run_times": {"this_property": ["The learned potential PET-OMat, first guess at the structure, which DFT may not use (16 atoms): 8 s on 4 vCPUs (AMD EPYC).", "The learned potential PET-OMat, screening and relaxations of candidate slabs, 3 runs (at most 96 atoms): from 37 s (1 face) to 1.9 min (10 faces) on 16 vCPUs (Intel Xeon), summing to 3.2 min.", "r²SCAN relaxation in a fixed cell, 3 runs (spin-polarised, cell with vacuum): from 94 s (32 atoms, 63 k-points, 4 steps) to 3.9 min (48 atoms, 28 k-points, 5 steps) on 16 vCPUs, summing to 9.2 min.", "r²SCAN single point, 2 runs (spin-polarised, cell with vacuum): 9.3 min (32 atoms, 143 k-points) and 33 min (48 atoms, 66 k-points) on 16 vCPUs (AMD EPYC).", "r²SCAN single point (64 atoms, 48 k-points, spin-polarised, cell with vacuum): 37 min on 32 vCPUs (AMD EPYC).", "r²SCAN single point, 5 runs (spin-polarised): from 54 s (16 atoms, 1,001 k-points) to 7.8 min (64 atoms, 48 k-points, cell with vacuum) on 16 vCPUs, summing to 15 min.", "r²SCAN relaxation in a fixed cell, 2 runs (64 atoms, 24 k-points, spin-polarised, cell with vacuum, 4 steps): 1.7 h each on 16 vCPUs (AMD EPYC).", "Together these used 93 vCPU-hours.", "These runs were for 5 cuts of its faces together."]}}